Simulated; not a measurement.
{"formula": "Li4FeW2SbO12", "space_group": "P1", "property": "orbital make-up of the electronic states", "method": {"name": "r²SCAN+U (U = 2.5 eV on Fe and 3 eV on W), with Löwdin's projections of the states", "program": "our DFT code", "known_error": "In our tests on eleven compounds of Cr to Ni, VASP's U, which acts on other orbitals than our DFT code's, gave the d states 1 to 9 points more of the valence edge, in one made the lowest empty state another band's, and moved the d states' centre up by up to 0.4 eV and the anion's p down by up to 0.6 in the five where those were compared, while another choice of orbitals often changes a share by 10 to 60% of itself."}, "notes": ["Our DFT code projects the states on free atoms' orbitals, made orthogonal by Löwdin's method, and our own script averages over energy, so counts and shares are approximate.", "A shell's centre is the mean energy of the middle 80% of its filled states, over all its element's atoms, and its marks are the means around their 10% and 90% points. Its count includes its share of the bonds, so a formally empty shell has one too.", "What a shell has below the lowest energy that is counted, as in the 2s bands of N, O and F, is left out, so its count can be short.", "Energies are from the valence-band top, and states are counted down to −12 eV, or −17 for Sb 5s. A shell may have gaps between its marks, so its centre is a mean and needn't be a level. Weight in a distant band can pull a mark far out, and the centre too.", "The U lowers the filled states of the shell that it acts on and raises the empty ones, so these figures depend on its size.", "The shares of the highest filled and the lowest empty state are means over any states that are degenerate with them. Those within 0.3 eV can differ, since a flatter band nearby can outweigh that state.", "The rest of the states lies in shells that aren't named, such as most elements' outer s, or in no orbital, as between the atoms. Most metals' empty p shells aren't projected on, so their neighbours' counts and shares take in part of that weight.", "These states are calculated without spin–orbit coupling, which would split Sb 5p and W 5d.", "The remaining notes are on the crystal's structure and ground state.", "In our tests on oxides, the gap in r²SCAN with a U missed measured ones by 0.5 eV on average, and was about as often too wide as too narrow.", "r²SCAN+U can choose the wrong magnetic order, or give one to a crystal that really has none."], "structure": {"cell": {"a": 5.079, "b": 5.379, "c": 7.397, "alpha": 85.66, "beta": 89.96, "gamma": 89.91}, "sites": [["Li", "1a", 0, 0, 0], ["Li", "1a", 0.0065, 0.0018, 0.5267], ["Li", "1a", 0.5014, 0.3546, 0.9398], ["Li", "1a", 0.508, 0.4728, 0.5271], ["Fe", "1a", 0.0034, 0.4243, 0.728], ["W", "1a", 0.0099, 0.4199, 0.2268], ["W", "1a", 0.5009, 0.9072, 0.7297], ["Sb", "1a", 0.5077, 0.9124, 0.2308], ["O", "1a", 0.1247, 0.3923, 0.9845], ["O", "1a", 0.1883, 0.0954, 0.2888], ["O", "1a", 0.2029, 0.7246, 0.6578], ["O", "1a", 0.3152, 0.2051, 0.6652], ["O", "1a", 0.3195, 0.5902, 0.2898], ["O", "1a", 0.3771, 0.911, 0.9769], ["O", "1a", 0.6394, 0.8947, 0.4777], ["O", "1a", 0.674, 0.5943, 0.7771], ["O", "1a", 0.7061, 0.2131, 0.1497], ["O", "1a", 0.805, 0.087, 0.7789], ["O", "1a", 0.8224, 0.7159, 0.1572], ["O", "1a", 0.8798, 0.3923, 0.4606]], "relaxed_in": "r²SCAN+U (U = 2.5 eV on Fe and 3 eV on W)", "starting_structure": "a calculated one from the Alexandria database"}, "values": {"filled_shells": {"Fe 3d": {"electrons_per_atom": 5.6, "centre_eV": -5.51, "lower_mark_eV": -6.8, "upper_mark_eV": -1.5}, "W 5d": {"electrons_per_atom": 3.0, "centre_eV": -4.5, "lower_mark_eV": -6.3, "upper_mark_eV": -2.4}, "Sb 5s": {"electrons_per_atom": 0.6, "centre_eV": -8.81, "lower_mark_eV": -9.2, "upper_mark_eV": -6.1}, "Sb 5p": {"electrons_per_atom": 1.0, "centre_eV": -5.53, "lower_mark_eV": -6.6, "upper_mark_eV": -2.6}, "O 2p": {"electrons_per_atom": 5.0, "centre_eV": -2.65, "lower_mark_eV": -5.6, "upper_mark_eV": -0.8}}, "shares_within_0.3_eV_of_the_valence_band_top_percent": {"O 2p": 82, "Fe 3d": 13, "W 5d": 2, "the rest": 3}, "shares_within_0.3_eV_of_the_conduction_band_bottom_percent": {"Fe 3d": 50, "W 5d": 26, "O 2p": 14, "Sb 5s": 5, "the rest": 4}, "shares_of_the_highest_filled_state_percent": {"O 2p": 82, "Fe 3d": 13, "W 5d": 1, "the rest": 3}, "shares_of_the_lowest_empty_state_percent": {"W 5d": 43, "O 2p": 24, "Sb 5s": 19, "Fe 3d": 4, "the rest": 10}}, "ground_state": {"method": "r²SCAN+U", "program": "our DFT code", "energy_above_hull_meV_per_atom": 42, "magnetic_order": "antiferromagnetic"}, "run_times": {"this_property": ["Our DFT code, r²SCAN+U single point with density of states (40 atoms, 45 k-points, 539-point k-mesh for the density of states, spin-polarised): 16 min on 16 vCPUs (Intel Xeon)."]}}